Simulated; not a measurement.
{"formula": "Ba6AuN", "space_group": "P-31m", "property": "magnetic moments under pressure", "method": {"name": "r²SCAN+rVV10, from cells of slightly less and more volume with the shape and atoms relaxed, at 0 K", "program": "dft", "known_error": "In our tests of r²SCAN on three strongly magnetic metals, the net moment's fall with pressure was within 12% of the measured one in two of them, but three times too small in YFe₂, and in 29 crystals whose d ln m/d ln V was 1 or more, another meta-GGA found no magnetic order in half, and typically differed by a factor of two in the rest."}, "notes": ["Its molecules, chains or layers are only weakly bound to one another, so the modulus, and any slope per GPa, is rough.", "The values leave out spin–orbit coupling.", "The remaining notes are on the crystal's structure and ground state.", "r²SCAN+rVV10 can give a metal moments that are too large, or that the real one lacks, and can choose the wrong order."], "caution": "Some of these results are doubtful; see the notes after them.", "values": {"log_moment_slope_with_log_volume": 0.1, "hydrostatic_bulk_modulus_GPa": 11.8}, "structure": {"cell": {"a": 7.754, "c": 7.679}, "sites": [["Ba", "6k", 0.2921, 0, 0.2881], ["Au", "1a", 0, 0, 0], ["N", "1b", 0, 0, 0.5]], "relaxed_in": "r²SCAN+rVV10", "starting_structure": "a calculated one from the Alexandria database"}, "ground_state": {"method": "r²SCAN+rVV10", "program": "dft", "energy_above_hull_meV_per_atom": 81, "magnetic_order": "ferromagnetic", "kind_of_order_is_decided_in_this_method": false}, "notes_on_the_results": {"notes": ["With 2% less and more volume (steps of 0.02 in ln V), and the shape and atoms relaxed, in the same magnetic order, the pressure changes by +0.25 and −0.23 GPa, which is a bulk modulus of 11.8 GPa. Each 1% of volume changes a by 0.39% and c by 0.22%.", "The integral of the spin density's size, which is 0.36 μB per atom, changes by −0.10% when squeezed and by +0.31% when stretched, so d ln m/d ln V is 0.10. The net moment changes by −0.036 and +0.046 μB per formula unit.", "In this method a strain lowers the structure's energy, so it is mechanically unstable, and these results are for it with its symmetry kept."]}, "run_times": {"this_property": ["r²SCAN+rVV10 relaxation in a fixed cell, 5 runs (8 atoms, 7×7×7 k-mesh, spin-polarised): from 22 s to 58 s (both of those: 1 step) on 16 vCPUs, summing to 3.6 min."]}}